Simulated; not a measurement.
{"formula": "PdSe", "space_group": "P4_2/mbc", "property": "relaxed structure and ground state", "method": {"name": "BLYP", "program": "dft", "in_general": "The crystal is relaxed with density functional theory in a plane-wave PAW code, using BLYP, a GGA functional, with spin. DFT starts from a learned potential's guess (PET-MAD or PET-OMat) where that lies near the starting structure, and from the starting structure too where the guess goes far. A few collinear magnetic orders are tried wherever a moment survives, and the relaxation keeps the starting symmetry unless such an order lowers it. All this is at 0 K, for perfectly ordered crystals, without zero-point energy, spin–orbit coupling, a Hubbard U or long-range dispersion forces."}, "structure": {"cell": {"a": 12.033, "c": 7.276}, "sites": [["Pd", "8g", 0.1133, 0.6133, 0.25], ["Pd", "8h", 0.044, 0.1307, 0], ["Pd", "8h", 0.23, 0.3583, 0], ["Se", "8g", 0.4041, 0.9041, 0.25], ["Se", "16i", 0.1116, 0.8232, 0.2226]], "relaxed_in": "BLYP", "starting_structure": "a measured one from the Crystallography Open Database", "before_relaxation": {"space_group": "P4_2/mbc", "cell": {"a": 11.565, "c": 6.998}, "sites": [["Pd", "8g", 0.1126, 0.6126, 0.25], ["Pd", "8h", 0.0451, 0.1307, 0], ["Pd", "8h", 0.2318, 0.3578, 0], ["Se", "8g", 0.4033, 0.9033, 0.25], ["Se", "16i", 0.1101, 0.823, 0.2248]]}}, "values": {"volume_Å3_per_atom": 21.95, "density_g_per_cm3": 7.01, "formation_energy_eV_per_atom": -0.314, "band_gap_eV": 0.17, "least_direct_gap_eV": 0.28, "magnetic_order": "none"}, "measured": ["Measured at 153 K: a = 11.565 Å and c = 6.998 Å (Zeitschrift für Kristallographie - New Crystal Structures 216, 485, 2001; COD 8101145). The relaxed volume is 12.6% larger. In the measured cell, the relaxed fractional coordinates put every atom within 0.03 Å of its measured place."], "notes_on_the_results": {"notes": ["Relaxed PdSe: space group P4_2/mbc, 48 atoms in the primitive cell, 21.95 Å³ per atom, 7.01 g/cm³", "Neighbours: Pd1 has 4 Se (2 at 2.52 and 2 at 2.53 Å) [PdSe₄ square, angles 80 to 94°]. Pd2 has 4 Se (2 at 2.54 and 2 at 2.58 Å) [PdSe₄ square, angles 79 to 103°]. Pd3 has 4 Se (2 at 2.49 and 2 at 2.54 Å) [PdSe₄ square, angles 79 to 94°]. Se1 has 4 Pd (2 at 2.49 and 2 at 2.52 Å). Se2 has 4 Pd (1 at 2.53, 2 at 2.54 and 1 at 2.58 Å). The shortest Pd–Pd distance is 3.32 Å.", "Formation energy: −0.314 eV per atom, from fcc Pd (space group Fm-3m, ferromagnetic in BLYP, unlike the real metal) and trigonal Se (space group P3_121).", "Magnetism: no moments survive from a start with parallel spins.", "Band gap (BLYP): 0.17 eV, indirect, from Γ to a point near k = (0.42, 0, 0.5). The least direct gap is 0.28 eV, at a point near k = (0.38, 0, 0.5). Here k is in the reciprocal axes of the conventional cell."]}, "run_times": {"this_calculation": ["The learned potential PET-MAD, first guess at the structure, which DFT may not use (48 atoms): 14 s on 4 vCPUs (AMD EPYC).", "BLYP single point, 3 runs (48 atoms, 12 k-points): from 2.7 min (light settings) to 5.6 min (spin-polarised, light settings) on 4 vCPUs (Intel Xeon), summing to 12 min.", "BLYP single point, 2 runs (48 atoms): 21 s (45 k-points) and 29 s (64 k-points) on 16 vCPUs (AMD EPYC).", "BLYP relaxation (48 atoms, 24 k-points, 6 steps): 52 s on 16 vCPUs (AMD EPYC).", "BLYP single point with band energies, 3 runs (48 atoms, 24 k-points): from 21 s (bands at 8 k-points) to 59 s (bands at 25 k-points) on 16 vCPUs (AMD EPYC), summing to 2.2 min.", "Together these used 1.9 vCPU-hours."]}}